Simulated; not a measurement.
{"formula": "Ba2SnOF6", "space_group": "Cc", "property": "electronic permittivity and Born charges", "method": {"name": "HSE06 perturbation theory, with the ions held, on the structure from r²SCAN", "program": "dft", "known_error": "In our tests of HSE06 on 19 crystals without moments, the electronic permittivity was typically 2% from the measured one, and at worst 35% too low."}, "notes": ["The indices and the reflectance, at normal incidence, hold well below the gap and above the vibrations, and the polarisability is by Clausius and Mossotti's relation. A single permittivity is a mean over directions, and the single index and the reflectance follow from the mean electronic permittivity. The principal indices are listed lowest first, and the birefringence is their spread.", "Tensors have x along a and y in the plane of a and b, and a Born tensor is that of the atom at its site's listed position, with a row for each direction of the field. An element's sites are numbered in the structure's order.", "The structure's stability wasn't tested in HSE06.", "The values leave out spin–orbit coupling.", "The remaining notes are on the crystal's structure and ground state.", "The gap of a halide in r²SCAN is typically 25 to 35% too narrow, by our tests."], "values": {"electronic_permittivity": 2.44, "refractive_index": 1.56, "principal_refractive_indices": [1.545, 1.555, 1.588], "birefringence": 0.043, "reflectance_below_the_gap": 0.048, "electronic_polarisability_Å3_per_formula_unit": 12.4, "electronic_permittivity_tensor": [[2.43, 0, -0.06], [0, 2.42, 0], [-0.06, 0, 2.48]], "born_charges_e": [{"site": "Ba1", "mean": 2.67, "tensor": [[2.6, -0.12, -0.23], [-0.09, 2.73, 0.08], [-0.21, 0.1, 2.69]]}, {"site": "Ba2", "mean": 2.64, "tensor": [[2.62, 0, 0.19], [-0.05, 2.69, 0.12], [0.16, 0.1, 2.63]]}, {"site": "Sn", "mean": 3.77, "tensor": [[3.77, -0.31, -0.34], [-0.03, 3.5, 0.01], [-0.33, 0.4, 4.03]]}, {"site": "O", "mean": -1.7, "tensor": [[-1.69, 0.08, 0.53], [0.07, -1.37, 0.07], [0.52, 0.09, -2.03]]}, {"site": "F1", "mean": -1.32, "tensor": [[-1.23, -0.15, -0.03], [-0.15, -1.41, -0.07], [-0.05, -0.08, -1.32]]}, {"site": "F2", "mean": -1.18, "tensor": [[-1.21, 0.16, -0.13], [0.17, -1.17, 0.19], [-0.14, 0.19, -1.15]]}, {"site": "F3", "mean": -1.2, "tensor": [[-1.54, 0.16, -0.1], [0.18, -0.98, 0.17], [-0.09, 0.2, -1.07]]}, {"site": "F4", "mean": -1.2, "tensor": [[-1.07, 0.09, -0.08], [0.07, -1.38, 0.12], [-0.08, 0.11, -1.15]]}, {"site": "F5", "mean": -1.31, "tensor": [[-1.19, 0.04, 0.09], [0.06, -1.22, -0.18], [0.12, -0.15, -1.52]]}, {"site": "F6", "mean": -1.18, "tensor": [[-1.06, -0.14, 0.09], [-0.12, -1.39, -0.41], [0.1, -0.39, -1.1]]}]}, "structure": {"cell": {"a": 11.584, "b": 9.526, "c": 7.206, "beta": 126.39}, "sites": [["Ba", "4a", 0, 0.1172, 0], ["Ba", "4a", 0.2077, 0.3252, 0.6569], ["Sn", "4a", 0.3835, 0.0018, 0.5587], ["O", "4a", 0.3818, 0.0805, 0.8071], ["F", "4a", 0.0113, 0.1416, 0.379], ["F", "4a", 0.0715, 0.4003, 0.1879], ["F", "4a", 0.1883, 0.0905, 0.8976], ["F", "4a", 0.2838, 0.1834, 0.3826], ["F", "4a", 0.3218, 0.4603, 0.0492], ["F", "4a", 0.4918, 0.1723, 0.2355]], "relaxed_in": "r²SCAN", "starting_structure": "a guess, made by putting other elements into another crystal's structure, and relaxing or resizing it with learned potentials"}, "ground_state": {"method": "r²SCAN", "program": "dft", "energy_above_hull_meV_per_atom": 4, "magnetic_order": "none"}, "run_times": {"this_property": ["HSE06 single point (20 atoms, 2×2×2 k-mesh): 22 s on 16 vCPUs (Intel Xeon).", "HSE06 DFPT permittivity and Born charges with their ground state (20 atoms, 2×2×2 k-mesh, further k-points of its own for the field's response): 1.8 min on 16 vCPUs (Intel Xeon).", "Together these used 34 vCPU-minutes."]}}